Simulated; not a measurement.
{"formula": "Cs2NaAlF6", "space_group": "R-3m", "property": "large polarons", "method": {"name": "r²SCAN, by Fröhlich's model and Feynman's solution of it, from the band masses, the Born charges and the vibrations at Γ", "program": "dft", "known_error": "In our tests on six simple semiconductors and halides, the electrons' coupling lay within 20% of the value that follows from measurements in five (listed by Devreese, arXiv:cond-mat/0004497) and was half of it in CuCl (whose measured phonon we took from memory), and holes, edges of d or f bands and compounds of Pb, Bi or Po weren't tested."}, "notes": ["Masses are in electron masses, at the polar phonons' energy from each band edge, and α is the Fröhlich coupling. The model leaves out short-range forces, which can trap a carrier whatever its α.", "Here k is in the reciprocal vectors of the cell that is given.", "The remaining notes are on the crystal's structure and ground state.", "The gap of a halide in r²SCAN is typically 25 to 35% too narrow, by our tests."], "caution": "Some of these results are doubtful; see the notes after them.", "structure": {"cell": {"a": 6.168, "c": 29.746}, "sites": [["Cs", "6c", 0, 0, 0.128], ["Cs", "6c", 0, 0, 0.2808], ["Na", "6c", 0, 0, 0.402], ["Al", "3a", 0, 0, 0], ["Al", "3b", 0, 0, 0.5], ["F", "18h", 0.1368, 0.8632, 0.4635], ["F", "18h", 0.1411, 0.8589, 0.035]], "relaxed_in": "r²SCAN", "starting_structure": "a measured one from the Crystallography Open Database"}, "values": {"electron_frohlich_coupling": 4.18, "electron_polaron_binding_meV": 160, "electron_polaron_mass_m_e": 1.3, "hole_frohlich_coupling": 30.3, "hole_polaron_binding_meV": null, "hole_polaron_mass_m_e": null, "mean_longitudinal_polar_phonon_meV": 36}, "ground_state": {"method": "r²SCAN", "program": "dft", "energy_above_hull_meV_per_atom": 0, "magnetic_order": "none"}, "notes_on_the_results": {"notes": ["ε∞ is 2.17 and ε₀ is 6.09, and 1/ε∞ − 1/ε₀, as a mean over directions, is 0.298. The longitudinal polar modes that screen most lie between 16 and 76 meV. One mean stands for them only roughly.", "Electrons, at Γ: the conductivity mass is 0.47, and α uses ⟨√m⟩² = 0.47. Summed over the polar modes, α is 4.18, and with a mean phonon of 36 meV the length √(ħ/2mω) is 15.0 Å. The polaron is bound by 160 meV, and its mass is 1.3.", "Holes, at a point near k = (0, 0.29, 1.25): the conductivity mass is 23, and α uses ⟨√m⟩² = 25. Summed over the polar modes, α is 30.30, and with a mean phonon of 36 meV the length √(ħ/2mω) is 2.1 Å. The polaron is bound by 3610 meV, and its mass is 380000. The polaron's binding and mass count as no value, since so strongly coupled a carrier may well trap itself and hop, which a large polaron's model doesn't describe.", "The remaining notes are on the crystal's structure and ground state.", "Learned potentials relaxed some other structures of this formula and put them higher, and DFT didn't calculate them, so one may still be lower."]}, "run_times": {"this_property": ["r²SCAN DFPT Γ-point phonons, permittivity and Born charges with their ground state (20 atoms, 32 k-points, further k-points of its own for the field's response): 33 s on 16 vCPUs (AMD EPYC).", "r²SCAN single point with band energies, 2 runs (20 atoms, 32 k-points): 10 s (bands at 56 k-points) and 14 s (bands at 197 k-points) on 16 vCPUs (AMD EPYC).", "r²SCAN single point with band energies (20 atoms, 32 k-points, bands at 1 k-point): 8 s on 4 vCPUs (AMD EPYC).", "Together these used 16 vCPU-minutes."]}}